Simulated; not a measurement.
{"formula": "Mg3In3Ga2", "space_group": "C2/m", "property": "optical response and colour of a metal", "method": {"name": "r²SCAN", "program": "dft", "known_error": "In our tests on 21 metals, its reflectance near 633 nm missed the measured one by 4 percentage points in the median, but by 19 to 28 in copper, TiN and AuAl₂, and in an earlier test by 38 in VN."}, "notes": ["The spectrum is that of independent particles, without local fields or spin–orbit coupling. The free electrons' damping isn't calculated, but taken as 0.1 eV. The transitions between bands are smeared by 0.1 eV, and their lifetimes, which would smooth peaks and dips, are left out.", "A reflectance is a flat surface's at normal incidence, and the colour is that of its mirror reflection in daylight. They and ε are means over polarisations. The film is free-standing and has that mean ε, and the sunlight is AM1.5G. The sphere is far smaller than the wavelength, and a value for a range is a mean over photon energy.", "The lowest plasmon is taken as the first energy at which ε₁ rises through zero with an ε₂ under 2, or under 5 if that zero is sharp. The strongest peak of energy loss can lie far higher. Over 8 eV ε₁ often grazes zero, so the plasmon can be many eV wide, and another zero could have counted. Its energy hasn't been tested against measurement.", "The remaining notes are on the crystal's structure and ground state.", "The crystal's structure is within 0.1 Å of space group Immm."], "values": {"unscreened_plasma_energy_of_free_electrons_eV": 7.58, "least_unscreened_plasma_energy_over_polarisations_eV": 7.04, "polarisation_of_plasmon_and_onset": "in the direction in which the crystal conducts best", "lowest_plasmon_eV": 12.0, "interband_onset_eV": null, "reflectance_percent": {"450 nm": 86, "550 nm": 86, "633 nm": 88, "650 nm": 88}, "permittivity_at_633_nm": {"ε1": -39, "ε2": 19}, "interband_ε2": {"0.5 eV": 202, "0.75 eV": 132, "1 eV": 84, "1.25 eV": 55, "1.5 eV": 34, "2 eV": 17, "3 eV": 6.4, "5 eV": 1.2}, "plasmonic_quality_−ε1/ε2_at_633_nm": 2.1, "colour_CIELAB": {"L*": 95, "a*": 1, "b*": 0, "C*": 1}, "sunlight_absorbed_by_an_opaque_piece_percent": 12, "daylight_through_a_10_nm_film_percent": 14, "width_of_hyperbolic_range_eV": 0.0, "absorption_of_a_small_sphere_in_water_um2_per_um3": {"400 to 700 nm": 4.7, "700 to 1350 nm": 1.1}, "mean_interband_ε2_from_800_to_2500_nm": 93}, "structure": {"cell": {"a": 17.858, "b": 4.41, "c": 4.526, "beta": 104.32}, "sites": [["Mg", "2a", 0, 0, 0], ["Mg", "4i", 0.1344, 0, 0.634], ["In", "2d", 0, 0.5, 0.5], ["In", "4i", 0.3692, 0, 0.8705], ["Ga", "4i", 0.2487, 0, 0.2497]], "relaxed_in": "r²SCAN", "starting_structure": "a calculated one from the Alexandria database"}, "ground_state": {"method": "r²SCAN", "program": "dft", "energy_above_hull_meV_per_atom": 81, "magnetic_order": "none"}, "notes_on_the_results": {"notes": ["The free electrons' plasma energy is 7.58 eV (8.1 along c, 7.6 along b and 7.0 perpendicular to the bc plane). The plasmon is given for light polarised in the direction in which the crystal conducts best. With the transitions between bands, the lowest plasmon lies at 12.00 eV, where that polarisation's ε₁ rises through zero and ε₂, with the free electrons' part, is 0.08.", "For light polarised in the direction in which the crystal conducts best, the ε₂ of the transitions between bands is already over 1 at 0.3 eV, the lowest energy that is looked at, so no onset is given. A clear window, in which it stays under 1 just above the plasmon, is looked for only where the plasmon lies under 5 eV.", "At 633 nm, depending on the polarisation, the reflectance runs from 85 to 89%, a contrast of 4 points.", "The absorption of a small sphere of it in water has no strong, clear peak between 0.5 and 5 eV, but rises to 68 μm² per μm³ by 5 eV. The sphere's plasmon needs ε₁ near −3.5 and a small ε₂."]}, "run_times": {"this_property": ["r²SCAN single point with independent-particle optics (8 atoms, 320 k-points, 160-point k-mesh for the optics, 100 bands, k·p interpolation between the k-points): 2.0 min on 4 vCPUs (AMD EPYC)."]}}